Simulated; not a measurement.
{"formula": "TiPt8", "space_group": "I4/mmm", "property": "relaxed structure and formation energy", "method": {"name": "r²SCAN", "program": "our DFT code", "known_error": "On alloys and other crystals with few anions or none in our tests, it missed measured formation enthalpies by 0.05 eV per atom and volumes by 1.5% on average."}, "notes": ["A learned potential took the relaxation's first steps, and DFT finished it. No distortion of lower symmetry was looked for, except any that an order of spins or orbitals brings, so the crystal may be unstable against one.", "The values with spin–orbit coupling rest on a further run, with no atom moved. All the others leave it out. In our tests on six compounds, our DFT code and VASP differed by 0.01 eV per atom on average in the coupling's effect on the formation energy.", "The hull is built from a list of measured and predicted phases of these elements, in the same method. Most of those were relaxed by a learned potential and then loosely by DFT, which in a few left the potential's cell as it was.", "In our tests the cohesive energies of 22 transition metals missed by 0.4 eV per atom on average, and a compound carries its elements' errors in proportion.", "The states at the Fermi level are averaged over about 0.1 eV.", "A label such as Pt1 counts that element's sites, in the structure's order.", "The formation energy is relative to ω-Ti (lower in r²SCAN than its usual form) and fcc Pt.", "Our list of phases has no other structure of this formula, so none was compared."], "values": {"formation_energy_eV_per_atom": -0.487, "energy_above_hull_meV_per_atom": 0, "cohesive_energy_eV_per_atom": 6.06, "band_gap_eV": 0.0, "states_at_fermi_level_per_eV_per_atom": 0.97, "unenhanced_sommerfeld_coefficient_mJ_per_K2_per_mol_of_atoms": 2.29, "density_g_per_cm3": 19.59, "volume_Å3_per_atom": 15.15, "magnetic_order": "none", "formation_energy_with_spin_orbit_eV_per_atom": -0.469, "band_gap_with_spin_orbit_eV": 0.0, "states_at_fermi_level_with_spin_orbit_per_eV_per_atom": 0.95, "dimensions_of_bonding": 3, "is_polar": false, "nearest_neighbours_Å": {"Pt–Pt": 2.7, "Ti–Pt": 2.74}, "neighbours": {"Ti": "12 Pt at 2.74 Å [cuboctahedron]", "Pt1": "10 Pt at 2.70 to 2.86 Å and 2 Ti at 2.74 Å [cuboctahedron]", "Pt2": "1 Ti at 2.74 Å and 11 Pt at 2.76 to 2.86 Å [cuboctahedron]"}, "shortest_distances_of_other_pairs_Å": {"Ti–Ti": 3.92}, "lowest_mixture_of_other_formulas": [{"formula": "TiPt7", "space_group": "I4/mmm", "share_of_atoms": 0.889, "formation_energy_eV_per_atom": -0.505, "structure_is_from": "Alexandria"}, {"formula": "Pt", "share_of_atoms": 0.111}], "energy_above_that_mixture_meV_per_atom": -38}, "measured": ["Measured at an unlisted temperature: a = 8.312 Å and c = 3.897 Å (Nature (London) 206, 291, 1965; COD 1522696). The relaxed volume is 1.3% larger. In the measured cell, the relaxed fractional coordinates put every atom within 0.07 Å of its measured place.", "Measured: volume 14.96 Å³/atom (diffraction)."], "structure": {"cell": {"a": 8.346, "c": 3.915}, "sites": [["Ti", "2a", 0, 0, 0], ["Pt", "8h", 0.3382, 0.3382, 0], ["Pt", "8i", 0.3289, 0, 0]], "relaxed_in": "r²SCAN", "before_relaxation": {"source": "a measured one from the Crystallography Open Database", "space_group": "I4/mmm", "cell": {"a": 8.312, "c": 3.897}, "sites": [["Ti", "2a", 0, 0, 0], ["Pt", "8h", 0.333, 0.333, 0], ["Pt", "8i", 0.327, 0, 0]]}}, "notes_on_the_results": {"notes": ["The relaxed crystal is itself among the listed phases, one from the Materials Project, and the Materials Project or the COD lists a sample in its space group.", "No lower state came from starting with parallel or opposed spins."]}, "run_times": {"relaxation_and_ground_state": ["Our DFT code, r²SCAN single point, 10 runs (9 atoms): from 9 s (320 k-points, light settings) to 51 s (320 k-points, spin-polarised, light settings) on 4 vCPUs (Intel Xeon), summing to 6.2 min.", "Our DFT code, r²SCAN single point, 8 runs (spin-polarised, light settings): from 23 s to 3.0 min (both of those: 9 atoms, 320 k-points) on 16 vCPUs (Intel Xeon), summing to 11 min.", "Our DFT code, r²SCAN relaxation (9 atoms, 320 k-points, 6 steps): 65 s on 4 vCPUs (Intel Xeon).", "Our DFT code, r²SCAN single point with band energies (9 atoms, 320 k-points, bands at 159 k-points): 8 s on 16 vCPUs (Intel Xeon).", "Our DFT code, r²SCAN single point with density of states (9 atoms, 192 k-points, 1,536-point k-mesh for the density of states): 23 s on 4 vCPUs (Intel Xeon).", "Our DFT code, r²SCAN+SOC single point with density of states (9 atoms, 192 k-points, 1,536-point k-mesh for the density of states): 72 s on 16 vCPUs (Intel Xeon).", "Together these used 3.8 vCPU-hours."]}}